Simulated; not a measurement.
{"formula": "GeNF", "space_group": "Cmc2_1", "property": "large polarons", "method": {"name": "r²SCAN+rVV10, by Fröhlich's model and Feynman's solution of it, from the band masses, the Born charges and the vibrations at Γ, with the response to a field in r²SCAN", "program": "dft", "known_error": "In our tests on six simple semiconductors and halides, the electrons' coupling lay within 20% of the value that follows from measurements in five (listed by Devreese, arXiv:cond-mat/0004497) and was half of it in CuCl (whose measured phonon we took from memory), and holes, edges of d or f bands and compounds of Pb, Bi or Po weren't tested."}, "notes": ["Masses are in electron masses, at the polar phonons' energy from each band edge, and α is the Fröhlich coupling. The model leaves out short-range forces, which can trap a carrier whatever its α.", "Here k is in the reciprocal vectors of the cell that is given.", "The remaining notes are on the crystal's structure and ground state.", "The gap in r²SCAN+rVV10 is typically 20 to 30% too narrow, by our tests."], "caution": "Some of these results are doubtful; see the notes after them.", "values": {"electron_frohlich_coupling": 1.42, "electron_polaron_binding_meV": 88, "electron_polaron_mass_m_e": 0.47, "hole_frohlich_coupling": 3.47, "hole_polaron_binding_meV": 220, "hole_polaron_mass_m_e": 5.1, "mean_longitudinal_polar_phonon_meV": 60}, "structure": {"cell": {"a": 3.056, "b": 9.644, "c": 5.147}, "sites": [["Ge", "4a", 0, 0.1917, 0], ["N", "4a", 0, 0.2692, 0.3258], ["F", "4a", 0, 0.0159, 0.0668]], "relaxed_in": "r²SCAN+rVV10", "starting_structure": "a calculated one from the Alexandria database"}, "ground_state": {"method": "r²SCAN+rVV10", "program": "dft", "energy_above_hull_meV_per_atom": 29, "magnetic_order": "none"}, "notes_on_the_results": {"notes": ["ε∞ is 3.37 and ε₀ is 6.81, and 1/ε∞ − 1/ε₀, as a mean over directions, is 0.148. The longitudinal polar modes that screen most lie between 19 and 116 meV. One mean stands for them only roughly.", "Electrons, at Γ: the conductivity mass is 0.36, and α uses ⟨√m⟩² = 0.37. Summed over the polar modes, α is 1.42, and with a mean phonon of 61 meV the length √(ħ/2mω) is 13.1 Å. The polaron is bound by 88.0 meV, and its mass is 0.47.", "Holes, at the zone-boundary point k = (0, 1, 0): the conductivity mass is 1.8, and α uses ⟨√m⟩² = 2.2. Summed over the polar modes, α is 3.47, and with a mean phonon of 60 meV the length √(ħ/2mω) is 5.4 Å. The polaron is bound by 220 meV, and its mass is 5.1. With the band's anisotropy, the coupling adds to the polaron's mass, to first order, as α = 4.77 would in a round band. By direction and band, the masses run from about 0.68 to 5.8 or more, so one mass stands for them only roughly. So heavy a carrier, with so short a length, may really be a small polaron, which this model doesn't describe. The band is no ellipsoid, and by a rough estimate its warping could change the polaron's mass by a tenth to a fifth.", "Each band within 0.12 eV of an edge is calculated out to 0.4 Å⁻¹ from it, and interpolated smoothly between the calculated directions. The conductivity mass is from the carriers' mean squared speed in those bands, by Boltzmann's weights. Their kT is set to two fifths of the phonons' energy, so that a parabolic band's current would be carried at that energy.", "For the coupling and the range of masses, a band is taken as a parabola in each direction, which understates α and the polaron's mass where it flattens further out. Where it doesn't reach the phonons' energy, the parabola is fitted where it comes nearest to that, and is rough. In the coupling, a split-off band counts by its Boltzmann factor at 300 K, or is left out if it's over 0.04 eV away and flat in some direction. A polaron's mass is the conductivity mass times the factor that Feynman's whole solution gives for the ellipsoid that best fits its band.", "In this method a strain lowers the structure's energy, so it is mechanically unstable, and these values are for it undistorted.", "The remaining notes are on the crystal's structure and ground state.", "The crystal lies 29 meV per atom above another structure of this formula, one from our own calculations in space group Pca2_1."]}, "run_times": {"this_property": ["r²SCAN+rVV10 finite-difference Γ-point phonons with their ground state (6 atoms, 144 k-points): 21 s on 16 vCPUs (Intel Xeon).", "r²SCAN DFPT permittivity and Born charges with their ground state (6 atoms, 144 k-points, further k-points of its own for the field's response): 27 s on 4 vCPUs (Intel Xeon).", "r²SCAN+rVV10 single point with band energies, 4 runs (6 atoms, 144 k-points): from 5 s (bands at 7 k-points) to 12 s (bands at 56 k-points) on 4 vCPUs (Intel Xeon), summing to 35 s.", "Together these used 9.7 vCPU-minutes."]}}